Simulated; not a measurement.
{"formula": "La2Mn2GeSi", "space_group": "P4mm", "property": "orbital make-up of the electronic states", "method": {"name": "r²SCAN, with Löwdin's projections of the states", "program": "our DFT code", "known_error": "In our tests on 61 crystals, our DFT code and VASP agreed within 0.05 eV on a centre and 1 point on a share nine times in ten, but another choice of orbitals often changes a share by 10 to 60% of itself, and typically moves a centre by 0.1 eV, or by 0.3 for an early metal's d and 0.7 for a metal's p."}, "notes": ["Our DFT code projects the states on free atoms' orbitals, made orthogonal by Löwdin's method, and our own script averages over energy, so counts and shares are approximate.", "The remaining notes are on the crystal's structure and ground state.", "r²SCAN can give a metal moments that are too large, or that the real one lacks, and can choose the wrong order.", "r²SCAN's large moments on Mn made several metals' volumes over 5% too large in our tests."], "structure": {"cell": {"a": 4.243, "c": 7.495}, "sites": [["La", "1a", 0, 0, 0], ["La", "1b", 0.5, 0.5, 0.3194], ["Mn", "2c", 0.5, 0, 0.6672], ["Ge", "1a", 0, 0, 0.4605], ["Si", "1b", 0.5, 0.5, 0.8632]], "relaxed_in": "r²SCAN", "starting_structure": "a calculated one from the Open Quantum Materials Database"}, "values": {"filled_shells": null, "shares_at_the_fermi_level_percent": null}, "ground_state": {"method": "r²SCAN", "program": "our DFT code", "energy_above_hull_meV_per_atom": 12, "magnetic_order": "antiferromagnetic"}, "notes_on_the_results": {"notes": ["A run for this analysis departs from the ground state's: the energy differs by over 25 meV per atom. So one of the two isn't converged, or they are in different states. For that reason its figures, which follow, don't count as the crystal's values. Filled states per atom, of the shells that this analysis covers, with their centre, and in brackets their mean energies around the 10% and the 90% mark: La 5d, 2.3 electrons at −1.94 eV (−6.18 to −0.13); La 4f, 0.1 electrons at −1.65 eV (−4.58 to −0.18); Mn 3d, 5.5 electrons at −3.43 eV (−4.38 to −1.42); Ge 4s, 1.4 electrons at −8.83 eV (−9.45 to −5.82); Ge 4p, 3.3 electrons at −2.57 eV (−4.43 to −1.12); Si 3p, 3.3 electrons at −2.61 eV (−4.46 to −1.14). Energies are from the Fermi level, and states are counted down to −12 eV, or −17 for La 5d, Ge 4s, Ge 4p and Si 3p. A shell may have gaps between its marks, and a little weight in a distant band can pull either one far out. The d shell of La is wide enough to take in part of its neighbours' states, so its count can be too high. The f shell of La is empty in the free atom, so what is counted in it is mixed in from other states, and depends much on the projection.", "A run for this analysis departs from the ground state's: the energy differs by over 25 meV per atom. So one of the two isn't converged, or they are in different states. For that reason its figures, which follow, don't count as the crystal's values. States at the Fermi level, per eV and per atom of each element: La 5d 0.576, La 4f 0.032, Mn 3d 0.152, Ge 4s 0.005, Ge 4p 0.062 and Si 3p 0.059. So the states there are 62% La 5d, 3% La 4f, 16% Mn 3d, 3% Ge 4p, 3% Si 3p and 12% in other orbitals. The d shell of La is wide enough to take in part of its neighbours' states, so its share can be too high. The f shell of La is empty in the free atom, so its share depends much on the projection. All the states, of both spins, per eV and atom: 0.310 at the Fermi level. Below it they average 0.816 over 0.3 eV and 0.541 over 1.5 eV, and above it 0.895 and 1.046. Averaged over about 0.1 eV, the curve that gives those means has 0.986 at its own Fermi level, so the figures at the Fermi level depend much on how the states are smeared and sampled. Within 1.5 eV of the Fermi level, and averaged over about 0.1 eV, that density is highest (1.72) at +1.45 eV. It is lowest (0.20) at −0.65 eV."]}, "run_times": {"this_property": ["Our DFT code, r²SCAN single point with density of states, 2 runs (12 atoms, 1,280-point k-mesh for the density of states, spin-polarised): 51 s (243 k-points) and 68 s (676 k-points) on 16 vCPUs (AMD EPYC)."]}}